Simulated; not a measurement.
{"formula": "Sr2SnS3F2", "space_group": "Pnma", "property": "the gap in a hybrid whose share of exact exchange follows the crystal's screening", "method": {"name": "a dielectric-dependent hybrid, starting from the crystal as relaxed in r²SCAN", "program": "dft", "run_in": "DD-r²SCANH with spin–orbit coupling", "in_general": "DD-r²SCANH is r²SCAN with a share 1/ε∞ of exact exchange at every range. Elements beyond Ni bring spin–orbit coupling, except beside some lanthanides. Zero-point motion, narrowing wide gaps by up to 1 eV, is omitted. Allowing for both, over 39 solids (Riemelmoser et al., 2026, Nat. Commun. 17, 8323) its mean error was 0.1 eV for gaps under 4.5 eV and 0.4 above. HSE06 rivals it only below 2 eV. The DFT code gives the permittivity and the levels, and our own scripts find the band edges among them.", "caveats": ["This hybrid has no fitted number, but its authors chose r²SCAN as its base by agreement with measured band gaps, and this crystal may have been among those compared."]}, "notes": ["The DFT code calculated the crystal as relaxed in r²SCAN, with no atom moved, in the dielectric-dependent hybrid DD-r²SCANH, which here is r²SCAN with 23.8% exact exchange at every range."], "structure": {"cell": {"a": 5.967, "b": 18.898, "c": 5.975}, "sites": [["Sr", "8d", 0.2469, 0.073, -0.0024], ["Sn", "4c", 0.343, 0.25, 0.5727], ["S", "4c", 0.2511, 0.25, -0.0238], ["S", "8d", 0.2571, 0.6326, -0.0137], ["F", "8d", 0.0008, 0.4997, 0.2525]], "relaxed_in": "r²SCAN", "starting_structure": "a measured one from the Crystallography Open Database"}, "values": {"band_gap_by_DD-r²SCANH_in_eV": 4.06, "excess_of_the_least_direct_gap_over_the_band_gap_by_DD-r²SCANH_in_eV": 0, "electronic_permittivity_by_r²SCAN": 4.19}, "notes_on_the_results": {"notes": ["That share is the inverse of the electronic permittivity, which by perturbation theory in r²SCAN is 4.19, the mean of the principal values 4.06, 4.10 and 4.42.", "Band gap in DD-r²SCANH, with spin–orbit coupling: 4.06 eV, direct, at Γ. Without the coupling the band gap is 4.08 eV. The change that the coupling makes was found on a coarser k-mesh."]}, "run_times": {"this_calculation": ["r²SCAN DFPT permittivity and Born charges with their ground state (32 atoms, 24 k-points, further k-points of its own for the field's response): 38 s on 16 vCPUs (AMD EPYC).", "r²SCAN-based global hybrid single point with band energies (32 atoms, 18 k-points, bands at 6 k-points): 3.4 min on 32 vCPUs (AMD EPYC).", "r²SCAN-based global hybrid single point with band energies (32 atoms, 9 k-points, bands at 7 k-points): 6.2 min on 16 vCPUs (AMD EPYC).", "r²SCAN+SOC single point with band energies (32 atoms, 12 k-points, with a search for the band edges over many further k-points): 17 s on 16 vCPUs (AMD EPYC).", "r²SCAN-based global hybrid+SOC single point (32 atoms, 9 k-points): 12 min on 32 vCPUs (AMD EPYC).", "Together these used 10 vCPU-hours."]}}